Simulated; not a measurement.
{"formula": "KRaSiO3(OH)", "space_group": "P2_1", "property": "refractive index and optical absorption", "method": {"name": "r²SCAN by independent particles, moved to HSE06's gap, without excitons, local fields, phonons or spin–orbit coupling", "program": "dft", "known_error": "In our tests on 54 crystals with direct gaps over 1.2 eV, it missed the refractive index measured below the gap by 3% on average, while Abbe numbers were about a quarter too high, and absorption near the edge was often only half the measured."}, "notes": ["The remaining notes are on the crystal's structure and ground state.", "Nearly all the compounds of Ra from which the hull is built are copies of like elements' compounds, so a missing competing phase is likelier than usual.", "The gap in r²SCAN is typically 20 to 30% too narrow, by our tests."], "structure": {"cell": {"a": 5.974, "b": 8.271, "c": 5.876, "beta": 118.66}, "sites": [["K", "2a", 0.1941, 0, 0.3745], ["Ra", "2a", 0.4928, 0.7445, 0.026], ["H", "2a", 0.0706, 0.7069, 0.4881], ["Si", "2a", 0.1196, 0.4752, 0.2915], ["O", "2a", 0.143, 0.3213, 0.4757], ["O", "2a", 0.1764, 0.0053, 0.9211], ["O", "2a", 0.212, 0.6434, 0.4864], ["O", "2a", 0.3107, 0.4683, 0.1695]], "relaxed_in": "r²SCAN", "starting_structure": "a guess, made by putting other elements into another crystal's structure, with its cell estimated from like compounds, by learned potentials and a fit to DFT's volumes"}, "values": {"refractive_index_at_long_wavelengths": 1.63, "electronic_permittivity": 2.67, "refractive_index_at_589_nm": 1.65, "refractive_index_at_589_nm_by_polarisation": {"perpendicular to the ab plane": 1.64, "along b": 1.65, "along a": 1.65}, "birefringence_at_long_wavelengths": 0.011, "birefringence_at_589_nm": 0.011, "abbe_number": 61, "onset_of_direct_absorption_at_1_per_μm_eV": 6.15, "onset_above_band_gap_eV": 0.76, "onset_of_direct_absorption_at_10_per_μm_eV": 7.08, "direct_absorption_at_589_nm_per_μm": 0, "efficiency_of_an_ideal_solar_cell_0.5_μm_thick_by_direct_absorption_percent": 0.0}, "ground_state": {"method": "r²SCAN", "program": "dft", "energy_above_hull_meV_per_atom": 25, "magnetic_order": "none"}, "notes_on_the_results": {"notes": ["Every transition is moved up by 1.01 eV, which makes the least direct gap 5.39 eV, as in HSE06. That is also its band gap.", "The transition across r²SCAN's least direct gap, at Γ, is weak: its Kane energy 2|p|²/m is 0.01 eV, as a mean over polarisations. The first transition at that point whose mean Kane energy is 1 eV or more lies 1.16 eV higher.", "Direct absorption that is under 1 per μm, but can still matter in a thick piece, begins at the least direct gap of 5.39 eV.", "Some polarisation reaches 1 per μm at 5.77 eV, and at 6.51 eV all of them do, a spread of 0.74 eV. The first polarisation lies along b and the last at 7° from c, 90° apart.", "Up to 12 eV, the mean ε₂, smoothed by 0.1 eV, has a peak of 2.7 at 9.9 eV.", "Spin–orbit coupling, which is left out, narrows the band gap by 0.06 eV, but hardly changes the least direct one.", "The onsets share the error of HSE06's gap. In our tests on crystals other than halides to which it gave 4 to 6 eV, HSE06 missed 14 measured band gaps by 0.4 eV on average, nearly always too narrow, and 28 edges of absorption by as much, either way."]}, "run_times": {"this_property": ["HSE06 single point with band energies (16 atoms, 24 k-points, bands at 5 k-points): 26 s on 16 vCPUs (Intel Xeon).", "r²SCAN single point with independent-particle optics, 2 runs (16 atoms, 72 k-points): 63 s (1 k-point for the optics, 40 empty bands) and 12 min (63 empty bands, k·p interpolation between the k-points) on 4 vCPUs (Intel Xeon).", "Together these used 59 vCPU-minutes."]}}